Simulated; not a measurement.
{"formula": "C9H7FO2S", "space_group": "P-1", "property": "electric field gradients and quadrupole couplings", "method": {"name": "r²SCAN+rVV10", "program": "dft", "known_error": "In our tests on 74 crystals, 83 quadrupole couplings of various elements lay typically 10% from the measured ones, and within 25% four times in five, though small ones can be far off."}, "notes": ["The gradients are for atoms at rest. Vzz is the tensor's principal value of largest size. A coupling is the size of eQVzz/h, for the isotope's tabulated quadrupole moment Q (Stone, IAEA, INDC(NDS)-0833, 2021). A site's number counts its element's sites in the structure's order.", "Our tests had no ²H. Where water or a CH₃, NH₃ or NH₄ group turns, a measured coupling is an average, and can be far smaller.", "The remaining notes are on the crystal's structure and ground state.", "In a crystal of molecules, the gap in r²SCAN+rVV10 was typically 35 to 45% narrower than by G₀W₀ in our tests."], "caution": "Some of these results are doubtful; see the notes after them.", "values": {"sites": {"C1": {"Vzz_1e21_V_per_m2": -1.94, "asymmetry": 0.16}, "C2": {"Vzz_1e21_V_per_m2": -2.73, "asymmetry": 0.21}, "C3": {"Vzz_1e21_V_per_m2": 1.78, "asymmetry": 0.84}, "C4": {"Vzz_1e21_V_per_m2": 2.31, "asymmetry": 0.15}, "C5": {"Vzz_1e21_V_per_m2": 3.3, "asymmetry": 0.23}, "C6": {"Vzz_1e21_V_per_m2": -4.71, "asymmetry": 0.63}, "C7": {"Vzz_1e21_V_per_m2": 3.27, "asymmetry": 0.19}, "C8": {"Vzz_1e21_V_per_m2": -1.92, "asymmetry": 0.35}, "C9": {"Vzz_1e21_V_per_m2": 2.5, "asymmetry": 0.23}, "H1": {"Vzz_1e21_V_per_m2": 2.62, "asymmetry": 0.03, "isotope": "2H", "quadrupole_coupling_size_MHz": 0.181, "highest_NQR_line_MHz": 0.137}, "H2": {"Vzz_1e21_V_per_m2": 3.09, "asymmetry": 0.01, "isotope": "2H", "quadrupole_coupling_size_MHz": 0.214, "highest_NQR_line_MHz": 0.161}, "H3": {"Vzz_1e21_V_per_m2": 2.87, "asymmetry": 0.06, "isotope": "2H", "quadrupole_coupling_size_MHz": 0.198, "highest_NQR_line_MHz": 0.151}, "H4": {"Vzz_1e21_V_per_m2": 2.64, "asymmetry": 0.02, "isotope": "2H", "quadrupole_coupling_size_MHz": 0.182, "highest_NQR_line_MHz": 0.138}, "H5": {"Vzz_1e21_V_per_m2": 2.91, "asymmetry": 0.06, "isotope": "2H", "quadrupole_coupling_size_MHz": 0.201, "highest_NQR_line_MHz": 0.154}, "H6": {"Vzz_1e21_V_per_m2": 2.96, "asymmetry": 0.06, "isotope": "2H", "quadrupole_coupling_size_MHz": 0.204, "highest_NQR_line_MHz": 0.156}, "H7": {"Vzz_1e21_V_per_m2": 2.83, "asymmetry": 0.06, "isotope": "2H", "quadrupole_coupling_size_MHz": 0.196, "highest_NQR_line_MHz": 0.15}, "O1": {"Vzz_1e21_V_per_m2": 12.1, "asymmetry": 0.16, "Vzz_axis": "towards a neighbouring S", "isotope": "17O", "quadrupole_coupling_size_MHz": 7.5, "highest_NQR_line_MHz": 2.24}, "O2": {"Vzz_1e21_V_per_m2": 12.0, "asymmetry": 0.15, "Vzz_axis": "towards a neighbouring S", "isotope": "17O", "quadrupole_coupling_size_MHz": 7.43, "highest_NQR_line_MHz": 2.22}, "S": {"Vzz_1e21_V_per_m2": -0.95, "asymmetry": 0.61, "isotope": "33S", "quadrupole_coupling_size_MHz": 1.59, "highest_NQR_line_MHz": 0.843}, "F": {"Vzz_1e21_V_per_m2": 27.1, "asymmetry": 0.2}}}, "structure": {"cell": {"a": 7.115, "b": 7.747, "c": 8.446, "alpha": 109.07, "beta": 100.65, "gamma": 104.23}, "sites": [["C", "2i", 0.0093, 0.2569, 0.4146], ["C", "2i", 0.0851, 0.7932, 0.4945], ["C", "2i", 0.1277, 0.307, 0.3051], ["C", "2i", 0.2779, 0.569, 0.8902], ["C", "2i", 0.3424, 0.1414, 0.9559], ["C", "2i", 0.3606, 0.6624, 0.0697], ["C", "2i", 0.3879, 0.6236, 0.7851], ["C", "2i", 0.4241, 0.2313, 0.1372], ["C", "2i", 0.4517, 0.195, 0.85], ["H", "2i", 0.0347, 0.2784, 0.1747], ["H", "2i", 0.1692, 0.8366, 0.4136], ["H", "2i", 0.132, 0.4555, 0.8349], ["H", "2i", 0.2273, 0.4576, 0.3635], ["H", "2i", 0.195, 0.031, 0.898], ["H", "2i", 0.3274, 0.5551, 0.6444], ["H", "2i", 0.3944, 0.1291, 0.7086], ["O", "2i", 0.1572, 0.9598, 0.1755], ["O", "2i", 0.4303, 0.2089, 0.4402], ["S", "2i", 0.2896, 0.1579, 0.272], ["F", "2i", 0.2523, 0.6103, 0.171]], "relaxed_in": "r²SCAN+rVV10", "starting_structure": "a measured one from the Crystallography Open Database"}, "ground_state": {"method": "r²SCAN+rVV10", "program": "dft", "energy_above_hull_meV_per_atom": 367, "magnetic_order": "none"}, "notes_on_the_results": {"notes": ["By Löwdin's projections, O1's p orbital along the axis of Vzz holds 1.45 electrons, and the two across it 1.76 each on average; O2's p orbital along the axis of Vzz holds 1.45 electrons, and the two across it 1.76 each on average. These counts move charge from anions to cations, so they compare only between sites with like neighbours, and to about 0.03 electron. In our tests such counts followed large changes of a gradient, but not always those of about 10%.", "Where the asymmetry is near 1, Vzz's sign and axis say little.", "The remaining notes are on the crystal's structure and ground state.", "Its volume ends 8% smaller than in the measured structure from which it began. The calculation leaves out thermal and zero-point expansion."]}, "run_times": {"this_property": ["r²SCAN+rVV10 single point with electric field gradients (40 atoms, 120 k-points): 16 s on 16 vCPUs (AMD EPYC).", "r²SCAN+rVV10 single point (40 atoms, 120 k-points): 36 s on 16 vCPUs (Intel Xeon).", "Together these used 14 vCPU-minutes."]}}